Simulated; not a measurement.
{"series": "Wet etching by water, with 3 further water molecules: Rings of O and Si(OH)₂", "what_changes": "the ring's size", "about": "These values are gathered from the members' own records, and the series may have further members that aren't given here. A pair of members is compared in the methods that have both. The methods disagree on it if two put it in opposite orders, each by more than any stated margin, and it's otherwise too close to tell if one is within that margin. Signs are counted likewise. A percentage is null where the mean size is within the margin. Agreement between methods doesn't show that they're right.", "quantities": [{"quantity": "the free-energy barrier at 25 °C, in kJ/mol, as the largest rise from the separate reactants, their complex or an intermediate", "methods_and_checks": ["Each cluster is a free molecule, whose name gives the bond that breaks after a dash, or as atoms 1 and 2 of its SMILES, and one step's rate isn't a film's etch rate. The functionals' values are def2-TZVPD single points by PySCF 2.15.1, in SMD water unless another continuum is named, on B3LYP-D4's structures, which a learned potential proposed, and with B3LYP-D4's vibrations. Any CCSD(T) is Psi4 1.11's DLPNO, with MP2's correction to the basis limit and ωB97M-V's solvation. The separate reactants are the cluster alone, and the etchant with its waters, each at 1 mol/L but for water, which is pure. Every method's barrier is along the path whose top is the lowest found by ωB97M-V, though it may start from a minimum beside that path, and every method's highest free energy is on that same path, which needn't be the lowest by the other methods. These calculations missed their check against measurements. ωB97M-V's barriers are 13 kJ/mol (17%) off on average for molecules in water, and order 49 of 53 clearly different pairs rightly, but its differences are about as far off as the measured ones are large. Against films' etch rates it's 27 kJ/mol (30%) off for Si, Ge and their compounds, and 44 (54%) too low for metals' oxides. It orders only 24 of 35 clear pairs of films rightly, and wrongly makes nitride faster than silica in dilute HF, and Ge slower than Si in H₂O₂."], "members": [{"member": "Si(OH)₂–O in the ring Si(OH)₂O(Si(OH)₂O)", "note": "Associative.", "ωB97M-V": 16.7, "PBE0-D3(BJ)": 19.9, "r²SCAN-D4": 18.2, "LC-ωPBE-D3(BJ)": 16.4, "ωB97M-V in C-PCM": 20.5}, {"member": "Si(OH)₂–O in the ring Si(OH)₂O(Si(OH)₂O)₂", "note": "Associative.", "ωB97M-V": 86.4, "PBE0-D3(BJ)": 86.5, "r²SCAN-D4": 78.7, "LC-ωPBE-D3(BJ)": 82.7, "ωB97M-V in C-PCM": 93.5}, {"member": "Si(OH)₂–O in the ring Si(OH)₂O(Si(OH)₂O)₃", "note": "Associative.", "ωB97M-V": 81.8, "PBE0-D3(BJ)": 86.9, "r²SCAN-D4": 79.4, "LC-ωPBE-D3(BJ)": 80.8, "ωB97M-V in C-PCM": 90.2}], "agreement": {"margin": 4.0, "all methods": {"on_each_member's_sign": {"agree": 3, "disagree": 0}, "on_each_pair's_order": {"agree": 2, "disagree": 0, "too_close_to_tell": 1}}, "PBE0-D3(BJ) against ωB97M-V": {"on_each_member's_sign": {"agree": 3, "disagree": 0}, "on_each_pair's_order": {"agree": 2, "disagree": 0, "too_close_to_tell": 1}, "mean_difference": 2.8, "mean_absolute_difference_as_percent_of_the_mean_size": 4.5, "mean_absolute_difference_in_changes_between_members_as_percent_of_their_mean_size": 7.2}, "r²SCAN-D4 against ωB97M-V": {"on_each_member's_sign": {"agree": 3, "disagree": 0}, "on_each_pair's_order": {"agree": 2, "disagree": 0, "too_close_to_tell": 1}, "mean_difference": -2.87, "mean_absolute_difference_as_percent_of_the_mean_size": 6.3, "mean_absolute_difference_in_changes_between_members_as_percent_of_their_mean_size": 13.2}, "LC-ωPBE-D3(BJ) against ωB97M-V": {"on_each_member's_sign": {"agree": 3, "disagree": 0}, "on_each_pair's_order": {"agree": 2, "disagree": 0, "too_close_to_tell": 1}, "mean_difference": -1.67, "mean_absolute_difference_as_percent_of_the_mean_size": 2.7, "mean_absolute_difference_in_changes_between_members_as_percent_of_their_mean_size": 4.9}, "ωB97M-V in C-PCM against ωB97M-V": {"on_each_member's_sign": {"agree": 3, "disagree": 0}, "on_each_pair's_order": {"agree": 2, "disagree": 0, "too_close_to_tell": 1}, "mean_difference": 6.43, "mean_absolute_difference_as_percent_of_the_mean_size": 10.4, "mean_absolute_difference_in_changes_between_members_as_percent_of_their_mean_size": 6.6}}}, {"quantity": "the path's highest free energy above the separate reactants at 25 °C, in kJ/mol", "methods_and_checks": ["Each cluster is a free molecule, whose name gives the bond that breaks after a dash, or as atoms 1 and 2 of its SMILES, and one step's rate isn't a film's etch rate. The functionals' values are def2-TZVPD single points by PySCF 2.15.1, in SMD water unless another continuum is named, on B3LYP-D4's structures, which a learned potential proposed, and with B3LYP-D4's vibrations. Any CCSD(T) is Psi4 1.11's DLPNO, with MP2's correction to the basis limit and ωB97M-V's solvation. The separate reactants are the cluster alone, and the etchant with its waters, each at 1 mol/L but for water, which is pure. Every method's barrier is along the path whose top is the lowest found by ωB97M-V, though it may start from a minimum beside that path, and every method's highest free energy is on that same path, which needn't be the lowest by the other methods. These calculations missed their check against measurements. ωB97M-V's barriers are 13 kJ/mol (17%) off on average for molecules in water, and order 49 of 53 clearly different pairs rightly, but its differences are about as far off as the measured ones are large. Against films' etch rates it's 27 kJ/mol (30%) off for Si, Ge and their compounds, and 44 (54%) too low for metals' oxides. It orders only 24 of 35 clear pairs of films rightly, and wrongly makes nitride faster than silica in dilute HF, and Ge slower than Si in H₂O₂."], "members": [{"member": "Si(OH)₂–O in the ring Si(OH)₂O(Si(OH)₂O)", "ωB97M-V": 12.6, "PBE0-D3(BJ)": 10.3, "r²SCAN-D4": 7.3, "LC-ωPBE-D3(BJ)": 13.7, "ωB97M-V in C-PCM": 15.8}, {"member": "Si(OH)₂–O in the ring Si(OH)₂O(Si(OH)₂O)₂", "ωB97M-V": 81.2, "PBE0-D3(BJ)": 77.8, "r²SCAN-D4": 68.7, "LC-ωPBE-D3(BJ)": 80.8, "ωB97M-V in C-PCM": 88.5}, {"member": "Si(OH)₂–O in the ring Si(OH)₂O(Si(OH)₂O)₃", "ωB97M-V": 74.0, "PBE0-D3(BJ)": 70.3, "r²SCAN-D4": 61.7, "LC-ωPBE-D3(BJ)": 71.2, "ωB97M-V in C-PCM": 81.9}], "agreement": {"margin": 4.0, "all methods": {"on_each_member's_sign": {"agree": 3, "disagree": 0}, "on_each_pair's_order": {"agree": 3, "disagree": 0}}, "PBE0-D3(BJ) against ωB97M-V": {"on_each_member's_sign": {"agree": 3, "disagree": 0}, "on_each_pair's_order": {"agree": 3, "disagree": 0}, "mean_difference": -3.13, "mean_absolute_difference_as_percent_of_the_mean_size": 5.6, "mean_absolute_difference_in_changes_between_members_as_percent_of_their_mean_size": 2.0}, "r²SCAN-D4 against ωB97M-V": {"on_each_member's_sign": {"agree": 3, "disagree": 0}, "on_each_pair's_order": {"agree": 3, "disagree": 0}, "mean_difference": -10.0, "mean_absolute_difference_as_percent_of_the_mean_size": 17.9, "mean_absolute_difference_in_changes_between_members_as_percent_of_their_mean_size": 10.5}, "LC-ωPBE-D3(BJ) against ωB97M-V": {"on_each_member's_sign": {"agree": 3, "disagree": 0}, "on_each_pair's_order": {"agree": 3, "disagree": 0}, "mean_difference": -0.7, "mean_absolute_difference_as_percent_of_the_mean_size": 2.6, "mean_absolute_difference_in_changes_between_members_as_percent_of_their_mean_size": 5.7}, "ωB97M-V in C-PCM against ωB97M-V": {"on_each_member's_sign": {"agree": 3, "disagree": 0}, "on_each_pair's_order": {"agree": 3, "disagree": 0}, "mean_difference": 6.13, "mean_absolute_difference_as_percent_of_the_mean_size": 11.0, "mean_absolute_difference_in_changes_between_members_as_percent_of_their_mean_size": 6.9}}}, {"quantity": "the free energy of the whole reaction with the neutral reagent, between separate molecules with no explicit water at 25 °C, in kJ/mol", "methods_and_checks": ["Each cluster is a free molecule, whose name gives the bond that breaks after a dash, or as atoms 1 and 2 of its SMILES, and one step's rate isn't a film's etch rate. The functionals' values are def2-TZVPD single points by PySCF 2.15.1, in SMD water unless another continuum is named, on B3LYP-D4's structures, which a learned potential proposed, and with B3LYP-D4's vibrations. Any CCSD(T) is Psi4 1.11's DLPNO, with MP2's correction to the basis limit and ωB97M-V's solvation. The separate reactants are the cluster alone, and the etchant with its waters, each at 1 mol/L but for water, which is pure.", "Against eight measured equilibria, ωB97M-V's net reactions are 28 kJ/mol (109%) too favourable for the four in which HF replaces a borate's OH, and 6 (47%) off on average for the rest."], "members": [{"member": "Si(OH)₂–O in the ring Si(OH)₂O(Si(OH)₂O)", "ωB97M-V": -75.8, "PBE0-D3(BJ)": -73.6, "r²SCAN-D4": -78.4, "LC-ωPBE-D3(BJ)": -73.1, "CCSD(T)": -76.7, "ωB97M-V in C-PCM": -78.4}, {"member": "Si(OH)₂–O in the ring Si(OH)₂O(Si(OH)₂O)₂", "ωB97M-V": 20.5, "PBE0-D3(BJ)": 18.6, "r²SCAN-D4": 15.7, "LC-ωPBE-D3(BJ)": 23.6, "CCSD(T)": 23.6, "ωB97M-V in C-PCM": 18.5}, {"member": "Si(OH)₂–O in the ring Si(OH)₂O(Si(OH)₂O)₃", "ωB97M-V": 18.2, "PBE0-D3(BJ)": 13.9, "r²SCAN-D4": 12.4, "LC-ωPBE-D3(BJ)": 20.3, "CCSD(T)": 18.5, "ωB97M-V in C-PCM": 16.5}], "agreement": {"margin": 4.0, "all methods": {"on_each_member's_sign": {"agree": 3, "disagree": 0}, "on_each_pair's_order": {"agree": 2, "disagree": 0, "too_close_to_tell": 1}}, "PBE0-D3(BJ) against ωB97M-V": {"on_each_member's_sign": {"agree": 3, "disagree": 0}, "on_each_pair's_order": {"agree": 2, "disagree": 0, "too_close_to_tell": 1}, "mean_difference": -1.33, "mean_absolute_difference_as_percent_of_the_mean_size": 7.3, "mean_absolute_difference_in_changes_between_members_as_percent_of_their_mean_size": 6.7}, "r²SCAN-D4 against ωB97M-V": {"on_each_member's_sign": {"agree": 3, "disagree": 0}, "on_each_pair's_order": {"agree": 2, "disagree": 0, "too_close_to_tell": 1}, "mean_difference": -4.4, "mean_absolute_difference_as_percent_of_the_mean_size": 11.5, "mean_absolute_difference_in_changes_between_members_as_percent_of_their_mean_size": 3.3}, "LC-ωPBE-D3(BJ) against ωB97M-V": {"on_each_member's_sign": {"agree": 3, "disagree": 0}, "on_each_pair's_order": {"agree": 2, "disagree": 0, "too_close_to_tell": 1}, "mean_difference": 2.63, "mean_absolute_difference_as_percent_of_the_mean_size": 6.9, "mean_absolute_difference_in_changes_between_members_as_percent_of_their_mean_size": 1.0}, "CCSD(T) against ωB97M-V": {"on_each_member's_sign": {"agree": 3, "disagree": 0}, "on_each_pair's_order": {"agree": 2, "disagree": 0, "too_close_to_tell": 1}, "mean_difference": 0.833, "mean_absolute_difference_as_percent_of_the_mean_size": 3.8, "mean_absolute_difference_in_changes_between_members_as_percent_of_their_mean_size": 4.2}, "ωB97M-V in C-PCM against ωB97M-V": {"on_each_member's_sign": {"agree": 3, "disagree": 0}, "on_each_pair's_order": {"agree": 2, "disagree": 0, "too_close_to_tell": 1}, "mean_difference": -2.1, "mean_absolute_difference_as_percent_of_the_mean_size": 5.5, "mean_absolute_difference_in_changes_between_members_as_percent_of_their_mean_size": 0.9}}}]}